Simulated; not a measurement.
{"formula": "NpFe4P12", "space_group": "Im-3", "property": "Bader charges", "method": {"name": "r²SCAN, with Bader's analysis of the density", "program": "our DFT code", "known_error": "In our tests on over 100 crystals, our DFT code's and VASP's mean charges of an element differed by 0.01 e in the median, and by about 0.3 e at most, in perchlorates, where our DFT code's match a calculation with all the electrons."}, "notes": ["A Bader charge is not an oxidation state: in a salt it's usually smaller, and in an alloy it also counts how the atoms share the space.", "Our own script averages the atoms' charges, and gives any maximum of the density on a bond between two like atoms of a non-metal or metalloid to those atoms.", "The values leave out spin–orbit coupling.", "The remaining notes are on the crystal's structure and ground state.", "A partly filled 5f shell has several states in r²SCAN, and a calculation can end in one that is up to 0.1 eV per atom above the lowest, with another gap and another ranking of the magnetic orders.", "The ground state's moments on neptunium are the spins alone, without the orbital moments that spin–orbit coupling brings. The real moments on neptunium, and their order, may be quite different, or they may vanish.", "r²SCAN can choose the wrong magnetic order, or give one to a crystal that really has none."], "caution": "The crystal's structure or ground state is in some doubt; see the notes after the results.", "values": {"mean_charges_e": {"Np": 1.66, "Fe": 0.26, "P": -0.22}, "mean_basin_volumes_Å3": {"Np": 17.8, "Fe": 9.8, "P": 14.6}}, "structure": {"cell": {"a": 7.743}, "sites": [["Np", "2a", 0, 0, 0], ["Fe", "8c", 0.25, 0.25, 0.25], ["P", "24g", 0, 0.151, 0.35]], "relaxed_in": "r²SCAN", "starting_structure": "a calculated one from the Materials Project"}, "ground_state": {"method": "r²SCAN", "program": "our DFT code", "energy_above_hull_meV_per_atom": 0, "magnetic_order": "ferromagnetic"}, "notes_on_the_results": {"notes": ["The remaining notes are on the crystal's structure and ground state.", "In r²SCAN, a gap as narrow as this crystal's is often half the real one, or less."]}, "run_times": {"this_property": ["Our DFT code, r²SCAN single point with Bader charges (17 atoms, 6×6×6 k-mesh, spin-polarised): 1.7 min on 4 vCPUs (Intel Xeon)."]}}